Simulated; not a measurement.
{"formula": "Y2IrAgAl4", "space_group": "Amm2", "property": "relaxed structure and formation energy", "method": {"name": "r²SCAN", "program": "dft", "known_error": "On alloys and other crystals with few anions or none in our tests, it missed measured formation enthalpies by 0.05 eV per atom and volumes by 1.5% on average. Its competing phases and elements may have used any of our builds. Put on one zero, their energies agreed within 0.13 meV per atom in nine of ten, but about one magnetic run in fifty ended in another state."}, "notes": ["A learned potential took the relaxation's first steps, and DFT finished it. No distortion of lower symmetry was looked for, except any that an order of spins or orbitals brings, so the crystal may be unstable against one.", "The values with spin–orbit coupling rest on a further run, with no atom moved. All the others leave it out.", "The hull is built from a list of measured and predicted phases of these elements, in the same method. Most of those were relaxed by a learned potential and then loosely by DFT, which in a few left the potential's cell as it was.", "In our tests the cohesive energies of 22 transition metals missed by 0.4 eV per atom on average, and a compound carries its elements' errors in proportion.", "The states at the Fermi level are averaged over about 0.1 eV.", "A label such as Y1 counts that element's sites, in the structure's order.", "The formation energy is relative to hcp Y (ferromagnetic in r²SCAN, unlike the real metal; the moments lower that metal by about 40 meV per Y atom), fcc Ir, fcc Ag and fcc Al.", "Our list of phases has no other structure of this formula, so none was compared."], "structure": {"cell": {"a": 6.953, "b": 4.27, "c": 10.383}, "sites": [["Y", "2a", 0, 0, 0], ["Y", "2b", 0.5, 0, 0.1412], ["Ir", "2a", 0, 0, 0.2796], ["Ag", "2b", 0.5, 0, 0.8585], ["Al", "4c", 0.1886, 0, 0.7154], ["Al", "4c", 0.2981, 0, 0.4244]], "relaxed_in": "r²SCAN", "before_relaxation": {"source": "a calculated one from the Open Quantum Materials Database", "space_group": "Amm2", "cell": {"a": 6.966, "b": 4.301, "c": 10.372}, "sites": [["Y", "2a", 0, 0, 0], ["Y", "2b", 0.5, 0, 0.1442], ["Ir", "2a", 0, 0, 0.2808], ["Ag", "2b", 0.5, 0, 0.8599], ["Al", "4c", 0.1894, 0, 0.7133], ["Al", "4c", 0.2974, 0, 0.4297]]}}, "values": {"formation_energy_eV_per_atom": -0.683, "energy_above_hull_meV_per_atom": 61, "cohesive_energy_eV_per_atom": 4.76, "band_gap_eV": 0.0, "states_at_fermi_level_per_eV_per_atom": 0.36, "unenhanced_sommerfeld_coefficient_mJ_per_K2_per_mol_of_atoms": 0.85, "density_g_per_cm3": 6.31, "volume_Å3_per_atom": 19.27, "magnetic_order": "none", "formation_energy_with_spin_orbit_eV_per_atom": -0.681, "band_gap_with_spin_orbit_eV": 0.0, "states_at_fermi_level_with_spin_orbit_per_eV_per_atom": 0.36, "dimensions_of_bonding": 3, "is_polar": true, "nearest_neighbours_Å": {"Ir–Al": 2.56, "Ag–Al": 2.63, "Y–Ir": 2.9, "Y–Ag": 2.94}, "neighbours": {"Y1": "3 Ir (1 at 2.90 and 2 at 3.13 Å), 10 Al (4 at 3.08, 2 at 3.23 and 4 at 3.36 Å), 2 Y at 3.77 Å and 2 Ag at 3.77 Å", "Y2": "3 Ag (1 at 2.94 and 2 at 3.11 Å), 10 Al (4 at 3.14, 2 at 3.26 and 4 at 3.41 Å), 2 Ir at 3.76 Å and 2 Y at 3.77 Å", "Ir": "6 Al (2 at 2.56 and 4 at 2.59 Å) and 3 Y (1 at 2.90 and 2 at 3.13 Å)", "Ag": "6 Al (2 at 2.63 and 4 at 2.65 Å) and 3 Y (1 at 2.94 and 2 at 3.11 Å)", "Al1": "2 Ir at 2.59 Å, 4 Al (1 at 2.62, 1 at 3.12 and 2 at 3.14 Å), 1 Ag at 2.63 Å and 5 Y (2 at 3.14, 1 at 3.23 and 2 at 3.36 Å)", "Al2": "1 Ir at 2.56 Å, 2 Ag at 2.65 Å, 4 Al (1 at 2.81, 1 at 3.12 and 2 at 3.14 Å) and 5 Y (2 at 3.08, 1 at 3.26 and 2 at 3.41 Å)"}, "lowest_mixture_of_other_formulas": [{"formula": "Y2Ir3Al9", "space_group": "Cmcm", "share_of_atoms": 0.438, "formation_energy_eV_per_atom": -0.941, "structure_is_from": "the Materials Project"}, {"formula": "YAgAl", "space_group": "Imm2", "share_of_atoms": 0.375, "formation_energy_eV_per_atom": -0.469, "structure_is_by_analogy": true}, {"formula": "Y2IrAl3", "space_group": "P6_3/mmc", "share_of_atoms": 0.188, "formation_energy_eV_per_atom": -0.832, "structure_is_from": "OQMD"}], "energy_above_that_mixture_meV_per_atom": 61}, "notes_on_the_results": {"notes": ["No lower state came from starting with parallel or opposed spins."]}, "run_times": {"relaxation_and_ground_state": ["The learned potential PET-MAD, first guess at the structure, which DFT may not use (8 atoms): 14 s on 4 vCPUs (AMD EPYC).", "r²SCAN single point, 8 runs (8 atoms): from 10 s (72 k-points, spin-polarised) to 23 s (240 k-points, spin-polarised, light settings) on 4 vCPUs (AMD EPYC), summing to 2.5 min.", "r²SCAN single point, 4 runs (16 atoms, spin-polarised, light settings): from 8 s (120 k-points) to 20 s (150 k-points) on 16 vCPUs (AMD EPYC), summing to 53 s.", "r²SCAN relaxation (8 atoms, 240 k-points, 7 steps): 15 s on 16 vCPUs (AMD EPYC).", "r²SCAN single point with band energies (8 atoms, 288 k-points, bands at 262 k-points): 10 s on 16 vCPUs (AMD EPYC).", "r²SCAN single point with density of states (8 atoms, 144 k-points, 1,152-point k-mesh for the density of states): 9 s on 16 vCPUs (AMD EPYC).", "r²SCAN+SOC single point with density of states (8 atoms, 144 k-points, 1,152-point k-mesh for the density of states): 29 s on 16 vCPUs (AMD EPYC).", "Together these used 42 vCPU-minutes."]}}